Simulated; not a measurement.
{"formula": "Sr5Ag2F12", "space_group": "C2/m", "property": "electric field gradients and quadrupole couplings", "method": {"name": "r²SCAN", "program": "dft", "known_error": "In our tests on 74 crystals, 83 quadrupole couplings of various elements lay typically 10% from the measured ones, and within 25% four times in five, though small ones can be far off."}, "notes": ["The gradients are for atoms at rest. Vzz is the tensor's principal value of largest size. A coupling is the size of eQVzz/h, for the isotope's tabulated quadrupole moment Q (Stone, IAEA, INDC(NDS)-0833, 2021). A site's number counts its element's sites in the structure's order.", "The remaining notes are on the crystal's structure and ground state.", "r²SCAN puts Cu's and Ag's filled d levels too high, so such a compound's gap is typically 1 to 2 eV too narrow, and can close."], "caution": "Some of these results are doubtful; see the notes after them.", "values": {"sites": {"Ag": {"Vzz_1e21_V_per_m2": -5.02, "asymmetry": 0.99}, "Sr1": {"Vzz_1e21_V_per_m2": -12.9, "asymmetry": 0.42, "Vzz_axis": "at 19° to its shortest bond (to F)", "isotope": "87Sr", "quadrupole_coupling_size_MHz": 95.0, "highest_NQR_line_MHz": 15.6}, "Sr2": {"Vzz_1e21_V_per_m2": -3.61, "asymmetry": 0.63, "Vzz_axis": "at 63° to its shortest bond (to F)", "isotope": "87Sr", "quadrupole_coupling_size_MHz": 26.6, "highest_NQR_line_MHz": 4.29}, "Sr3": {"Vzz_1e21_V_per_m2": -4.44, "asymmetry": 0.15, "Vzz_axis": "towards a neighbouring F", "isotope": "87Sr", "quadrupole_coupling_size_MHz": 32.7, "highest_NQR_line_MHz": 5.45}, "F1": {"Vzz_1e21_V_per_m2": 3.16, "asymmetry": 0.89}, "F2": {"Vzz_1e21_V_per_m2": 1.4, "asymmetry": 0.49}, "F3": {"Vzz_1e21_V_per_m2": -1.22, "asymmetry": 0.65}, "F4": {"Vzz_1e21_V_per_m2": 2.54, "asymmetry": 0.74}}}, "structure": {"cell": {"a": 13.628, "b": 6.049, "c": 8.15, "beta": 107.98}, "sites": [["Ag", "4g", 0, 0.2253, 0], ["Sr", "2c", 0, 0, 0.5], ["Sr", "4i", 0.309, 0, 0.652], ["Sr", "4i", 0.3213, 0, 0.159], ["F", "4i", 0.0568, 0, 0.8018], ["F", "4i", 0.4943, 0, 0.7629], ["F", "8j", 0.1566, 0.2507, 0.5638], ["F", "8j", 0.183, 0.2694, 0.1023]], "relaxed_in": "r²SCAN", "starting_structure": "a calculated one from the Alexandria database"}, "ground_state": {"method": "r²SCAN", "program": "dft", "energy_above_hull_meV_per_atom": 105, "magnetic_order": "none"}, "notes_on_the_results": {"notes": ["Where the asymmetry is near 1, Vzz's sign and axis say little."]}, "run_times": {"this_property": ["r²SCAN single point with electric field gradients (19 atoms, 135 k-points): 11 s on 16 vCPUs (AMD EPYC)."]}}